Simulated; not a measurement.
{"formula": "NdAgPb", "space_group": "P6_3mc", "property": "Seebeck coefficient against doping and temperature", "of": {"carriers": "holes"}, "method": {"name": "Boltzmann equation at a constant relaxation time, on HSE06's bands without spin–orbit coupling, as our own script fitted them to its levels and r²SCAN's", "program": "Our DFT code and BoltzTraP2 26.3.1", "known_error": "In our tests on five undoped semimetals at 300 K, it had the wrong sign in two, and missed the measured coefficients by 8 to 79 μV/K, while it gave another, Fe₂VAl, a false gap of about 1 eV. In later tests with our DFT code on ScAs and WSi₂, whose bands overlap by over 1 eV, it had the right signs, and missed their small coefficients by up to 7 μV/K. Our only test on a doped crystal whose bands overlap by over 0.1 eV in r²SCAN was Cu₃SbSe₄, which is really a semiconductor, and there it missed measured coefficients by up to 370 μV/K. Those tests were with spin–orbit coupling."}, "notes": ["Each mass is that of one parabolic band with as many holes and the same conductivity or Seebeck coefficient. Those are of the holes alone, and count the undoped crystal's own among them.", "The values without an axis are for grains of all orientations side by side.", "While one sign of carrier conducts, the coefficient depends on how the relaxation time changes with energy, and not on its length. The second set of values has scattering in proportion to the density of states, which in doped crystals missed measurements by more, nearly always falling short, and sometimes had the wrong sign. Among undoped semimetals it had the measured sign in CoSi, NbP, NbAs, TaAs and ScAs, but on r²SCAN's bands not in Fe₂VAl.", "Doping only moves the Fermi level in the static crystal's bands, which is crude at 10²¹ per cm³. Phonon drag and polarons are left out, and whether the crystal can be so doped or so heated isn't calculated.", "The remaining notes are on the crystal's structure and ground state.", "Nd is calculated as trivalent, with its 4f electrons held in the core, so their moment and levels are left out. Its PAW file is pslibrary's, regenerated with an added f projector that was set by agreement with VASP.", "The ground state's values with spin–orbit coupling are our DFT code's without it, plus the changes that VASP finds in r²SCAN, since our DFT code can't add it with our PAW files that hold 4f electrons in the core."], "caution": "Some of these results are doubtful; see the notes after them.", "structure": {"cell": {"a": 4.853, "c": 7.733}, "sites": [["Nd", "2a", 0, 0, 0], ["Ag", "2b", "1/3", "2/3", 0.1899], ["Pb", "2b", "1/3", "2/3", 0.7815]], "relaxed_in": "r²SCAN", "starting_structure": "a calculated one from the Materials Project"}, "values": {"net_doping_per_cm3": [1e+18, 1e+19, 1e+20, 1e+21], "seebeck_coefficient_microvolt_per_K": {"300 K": [-17, -16, -15, 7], "600 K": [-26, -25, -22, 18], "900 K": [-29, -28, -24, 28]}, "seebeck_coefficient_with_scattering_by_density_of_states_microvolt_per_K": {"300 K": [23, 23, 30, -30], "600 K": [53, 53, 54, -46], "900 K": [54, 54, 50, -44]}, "seebeck_coefficient_by_axis_microvolt_per_K": {"a": {"300 K": [-15, -15, -14, 2], "600 K": [-22, -22, -19, 9], "900 K": [-23, -23, -20, 17]}, "c": {"300 K": [-27, -27, -23, 23], "600 K": [-46, -45, -37, 47], "900 K": [-54, -53, -42, 66]}}, "conductivity_over_relaxation_time_1e18_per_ohm_m_s": {"300 K": [59, 58, 55, 60], "600 K": [59, 59, 56, 62], "900 K": [60, 60, 58, 63]}, "conductivity_over_relaxation_time_by_axis_1e18_per_ohm_m_s": {"a": {"300 K": [74, 74, 70, 69], "600 K": [74, 73, 71, 71], "900 K": [74, 74, 72, 73]}, "c": {"300 K": [28, 28, 26, 43], "600 K": [30, 29, 27, 44], "900 K": [32, 32, 30, 44]}}, "undoped_seebeck_coefficient_microvolt_per_K": {"300 K": -17, "600 K": -26, "900 K": -29}, "undoped_seebeck_coefficient_with_scattering_by_density_of_states_microvolt_per_K": {"300 K": 22, "600 K": 53, "900 K": 54}, "undoped_seebeck_coefficient_by_axis_microvolt_per_K": {"a": {"300 K": -15, "600 K": -22, "900 K": -23}, "c": {"300 K": -27, "600 K": -46, "900 K": -54}}, "undoped_conductivity_over_relaxation_time_1e18_per_ohm_m_s": {"300 K": 59, "600 K": 59, "900 K": 60}, "undoped_conductivity_over_relaxation_time_by_axis_1e18_per_ohm_m_s": {"a": {"300 K": 74, "600 K": 74, "900 K": 74}, "c": {"300 K": 28, "600 K": 30, "900 K": 32}}, "undoped_carriers_of_each_sign_per_cm3": {"300 K": 2.6e+20, "600 K": 2.8e+20, "900 K": 3.3e+20}, "fermi_level_below_the_valence_band_top_eV": {"300 K": [0.67, 0.67, 0.7, 1.09], "600 K": [0.69, 0.69, 0.71, 1.07], "900 K": [0.71, 0.71, 0.74, 1.05]}, "conductivity_mass_in_electron_masses": {"300 K": [0.18, 0.19, 0.19, 0.47], "600 K": [0.2, 0.2, 0.21, 0.46], "900 K": [0.22, 0.22, 0.23, 0.45]}, "seebeck_mass_in_electron_masses": {"300 K": [0.15, 0.15, 0.15, 0.23], "600 K": [0.16, 0.16, 0.16, 0.3], "900 K": [0.17, 0.17, 0.17, 0.36]}, "highest_power_factor_over_relaxation_time_1e10_W_per_m_K2_s": {"300 K": 0.29, "600 K": 2.0, "900 K": 5.1}, "doping_at_that_power_factor_per_cm3": {"300 K": 1e+21, "600 K": 1e+21, "900 K": 1e+21}, "seebeck_coefficient_at_that_power_factor_microvolt_per_K": {"300 K": 7, "600 K": 18, "900 K": 28}, "overlap_of_these_bands_eV": 0.79}, "ground_state": {"method": "r²SCAN", "program": "our DFT code", "energy_above_hull_meV_per_atom": 0, "magnetic_order_without_4f_moments": "none"}, "notes_on_the_results": {"notes": ["The bands are r²SCAN's, corrected by a fit to HSE06's own levels at 78 k-points. Near the edges the fit misses a point that is left out of it by about 20 meV, on average.", "The bands have an overlap of 0.79 eV, against an overlap of 0.71 eV in r²SCAN. A narrow gap or an overlap can change much with the method, and these results with it. The 4f electrons of Nd are held in the core. That leaves out their moments, which would scatter the carriers, and their levels, which may lie in the gap and trap them.", "Within 0.3 eV of their top, the valence bands have maxima at a point near k = (0, 0, 0.12) (2 valleys, shared by 2 bands). Here k is in the reciprocal axes of the conventional cell. Valleys with a barrier of under 15 meV between them count as one.", "These bands leave out spin–orbit coupling, which our DFT code can't give with the PAW files that we made to hold 4f in the core. It would change the coefficient wherever it splits or moves a band's edge, and may well split the holes', which several bands share. In VASP's r²SCAN, the bands have an overlap of 0.72 eV with it, and an overlap of 0.70 eV without.", "BoltzTraP2 interpolated the bands from 662 k-points that symmetry leaves distinct, and misses further points in and around the overlap by about 2 meV.", "If the real crystal has a gap, even HSE06 may leave it too narrow or closed, since the structure was relaxed without one, which can move the bonds that set it.", "The undoped crystal's own electrons and holes change the coefficient by 10 μV/K or more up to 10²⁰ per cm³ at 300 K, up to 10²⁰ at 600 K and up to 10²⁰ at 900 K, and the second set's often at heavier doping and lower temperature too. Those values, of which some even have their sign reversed, hang on the overlap, and on giving electrons and holes the same relaxation time.", "The undoped values hang on the overlap, and the coefficient above all on the assumption that electrons and holes have the same relaxation time. At 300, 600 and 900 K the two sets disagree even in its sign, so the bands alone don't settle it.", "The highest power factor is sought among the dopings of 10¹⁷ to 10²¹ per cm³ that give the coefficient the carriers' own sign, and leave the Fermi level within 0.5 eV of the overlap. At 300, 600 and 900 K it is still rising at one of those limits. At 300, 600 and 900 K its coefficient is under 100 μV/K in size, so the carriers' own conduction of heat would leave a poor thermoelectric."]}, "run_times": {"this_property": ["Our DFT code, r²SCAN single point with band energies, 5 runs (6 atoms, 486 k-points): from 16 s (bands at 10 k-points) to 62 s (bands at 176 k-points) on 4 vCPUs (Intel Xeon), summing to 2.8 min.", "Our DFT code, r²SCAN single point with band energies, 2 runs (6 atoms, 486 k-points, bands at 246 k-points): 12 to 15 s each on 16 vCPUs (AMD EPYC).", "Gaussian-process model of a hybrid's correction to the bands, 4 runs: 2 s each on 4 vCPUs (AMD EPYC), summing to 8 s.", "Our DFT code, HSE06 single point with band energies, 3 runs (6 atoms, 75 k-points, light settings): from 1.9 min (bands at 20 k-points) to 3.1 min (bands at 28 k-points) on 16 vCPUs (AMD EPYC), summing to 7.7 min.", "BoltzTraP2, band interpolation and Boltzmann transport (6 atoms, 11 bands, 662 irreducible k-points): 30 s on 4 vCPUs (AMD EPYC).", "BoltzTraP2, band interpolation and search for valleys (6 atoms, 11 bands, 662 irreducible k-points): 23 s on 4 vCPUs (AMD EPYC).", "Together these used 2.4 vCPU-hours."]}}